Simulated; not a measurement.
{"formula": "NiIr3", "space_group": "I4/mmm", "property": "relaxed structure and formation energy", "method": {"name": "r²SCAN", "program": "our DFT code", "known_error": "On magnetic metals in our tests, it missed measured formation enthalpies by 0.08 eV per atom and volumes by 2% on average. Its competing phases and elements may have used any of our builds. Put on one zero, their energies agreed within 0.13 meV per atom in nine of ten, but about one magnetic run in fifty ended in another state."}, "notes": ["A learned potential took the relaxation's first steps, and DFT finished it. No distortion of lower symmetry was looked for, except any that an order of spins or orbitals brings, so the crystal may be unstable against one.", "The values with spin–orbit coupling rest on a further run, with no atom moved and the spins started along c. All the others leave it out. In our tests on six compounds, our DFT code and VASP differed by 0.01 eV per atom on average in the coupling's effect on the formation energy.", "The hull is built from a list of measured and predicted phases of these elements, in the same method. Most of those were relaxed by a learned potential and then loosely by DFT, which in a few left the potential's cell as it was.", "In our tests the cohesive energies of 22 transition metals missed by 0.4 eV per atom on average, and a compound carries its elements' errors in proportion.", "The states at the Fermi level are averaged over about 0.1 eV.", "A label such as Ir1 counts that element's sites, in the structure's order.", "The formation energy is relative to ferromagnetic fcc Ni and fcc Ir.", "r²SCAN can give a metal moments that are too large, or that the real one lacks, and can choose the wrong order."], "structure": {"cell": {"a": 3.771, "c": 15.174}, "sites": [["Ni", "4e", 0, 0, 0.1224], ["Ir", "4c", 0, 0.5, 0], ["Ir", "4d", 0, 0.5, 0.25], ["Ir", "4e", 0, 0, 0.3735]], "relaxed_in": "r²SCAN", "before_relaxation": {"source": "a calculated one from the Alexandria database", "space_group": "I4/mmm", "cell": {"a": 3.802, "c": 15.281}, "sites": [["Ni", "4e", 0, 0, 0.122], ["Ir", "4c", 0, 0.5, 0], ["Ir", "4d", 0, 0.5, 0.25], ["Ir", "4e", 0, 0, 0.3733]]}}, "values": {"formation_energy_eV_per_atom": 0.047, "energy_above_hull_meV_per_atom": 58, "cohesive_energy_eV_per_atom": 6.46, "band_gap_eV": 0.0, "states_at_fermi_level_per_eV_per_atom": 0.88, "unenhanced_sommerfeld_coefficient_mJ_per_K2_per_mol_of_atoms": 2.08, "density_g_per_cm3": 19.55, "volume_Å3_per_atom": 13.49, "magnetic_order": "ferromagnetic", "kind_of_order_is_decided_in_this_method": true, "net_moment_μB_per_formula_unit": 1.82, "formation_energy_with_spin_orbit_eV_per_atom": 0.034, "band_gap_with_spin_orbit_eV": 0.0, "states_at_fermi_level_with_spin_orbit_per_eV_per_atom": 0.89, "dimensions_of_bonding": 3, "is_polar": false, "nearest_neighbours_Å": {"Ni–Ir": 2.65, "Ir–Ir": 2.66}, "neighbours": {"Ni": "12 Ir (4 at 2.65, 4 at 2.67 and 4 at 2.70 Å) [cuboctahedron]", "Ir1": "4 Ni at 2.65 Å and 8 Ir (4 at 2.67 and 4 at 2.69 Å) [cuboctahedron]", "Ir2": "8 Ir (4 at 2.66 and 4 at 2.67 Å) and 4 Ni at 2.70 Å [cuboctahedron]", "Ir3": "8 Ir (4 at 2.66 and 4 at 2.69 Å) and 4 Ni at 2.67 Å [cuboctahedron]"}, "shortest_distances_of_other_pairs_Å": {"Ni–Ni": 3.71}, "lowest_mixture_of_other_formulas": [{"formula": "NiIr", "space_group": "I4_1/amd", "share_of_atoms": 0.5, "formation_energy_eV_per_atom": -0.021, "structure_is_from": "Alexandria"}, {"formula": "Ir", "share_of_atoms": 0.5}], "energy_above_that_mixture_meV_per_atom": 58}, "notes_on_the_results": {"notes": ["Another structure of this formula, one from the Materials Project in space group I4/mmm too but with its atoms arranged differently, lies 39 meV per atom below the crystal. That structure has a formation energy of 0.008 eV per atom and 13.4 Å³ per atom, and is listed with 4 atoms in its primitive cell. On its own mesh of k-points, that structure's gap is zero in r²SCAN."]}, "run_times": {"relaxation_and_ground_state": ["The learned potential PET-OMat, first guess at the structure, which DFT may not use (8 atoms): 4 s on 4 vCPUs (AMD EPYC).", "Our DFT code, r²SCAN single point, 20 runs: from 9 s (8 atoms, 400 k-points, light settings) to 2.0 min (16 atoms, 196 k-points, spin-polarised, light settings) on 4 vCPUs (Intel Xeon), summing to 11 min.", "Our DFT code, r²SCAN single point, 7 runs (spin-polarised): from 16 s (16 atoms, 200 k-points, light settings) to 37 s (32 atoms, 128 k-points, light settings) on 16 vCPUs (Intel Xeon), summing to 2.5 min.", "Our DFT code, r²SCAN relaxation, 2 runs (spin-polarised): 10 s (8 atoms, 400 k-points, 5 steps) and 33 s (16 atoms, 392 k-points, 4 steps) on 16 vCPUs (Intel Xeon).", "Our DFT code, r²SCAN single point with band energies (8 atoms, 784 k-points, bands at 184 k-points, spin-polarised): 11 s on 16 vCPUs (Intel Xeon).", "Our DFT code, r²SCAN single point with density of states (8 atoms, 243 k-points, 1,944-point k-mesh for the density of states, spin-polarised): 11 s on 16 vCPUs (Intel Xeon).", "Our DFT code, r²SCAN+SOC single point with density of states (8 atoms, 243 k-points, 1,944-point k-mesh for the density of states): 23 s on 16 vCPUs (Intel Xeon).", "Together these used 1.8 vCPU-hours."]}}